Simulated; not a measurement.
{"subject": "A step of wet etching: the Si–O bond of SiF–O at a corner of the cage Si₄O₆, whose other corners bear H, attacked in water by H₃O⁺ (hydrolysis), with 3 further water molecules", "context": "The cluster is a free molecule that stands for one site of SiO₂, with no lattice to hold it. The etchant is met in acid baths. Clusters and etchants are crossed systematically, so this needn't be a workable etch, and one step's rate isn't a film's etch rate.", "cluster_smiles": "F[Si:1]12O[SiH]3O[SiH](O[SiH](O3)[O:2]1)O2", "etchant_smiles": "[OH3+:3]", "numbered_atoms": "1 is the centre, 2 leaves it, and 3 or an atom like it attacks. Protons on N, O, S and halogens are free to move, so the names are of the starting forms.", "total_charge": 1, "method": {"search": "A learned potential (OrbMol-v2), with a correction for the solvent that we fitted to DFT, searched at random for the complexes, intermediates and saddles, with protons passing directly or by way of the other molecules. It kept only paths on which the named etchant breaks the named bond, though a water may bind the centre too, and which leave the cluster's other bonds whole. So an attack by another of the molecules, on another bond or on a capping group may be faster. Most of that search ran on a quicker network that we taught to copy the potential, which then refined the lowest. All structures are closed shells, so no path by way of radicals, or of the solid's own electrons and holes, was searched.", "structures_and_vibrations": "B3LYP-D4 in PySCF, in a C-PCM continuum of water with SMD's radii (but at least 2 Å for metals), then converged the lowest candidates, followed each saddle downhill to both its ends by relaxations in short steps, and gave the vibrations, by differences of its forces. Its basis is def2-SVP on H to F, and def2-TZVP on heavier atoms without the main groups' f functions, with diffuse functions on N, chalcogens and halogens. Every structure, vibration and energy here is from DFT or beyond. ", "energies": "Final energies are single points by PySCF, in the def2-TZVPD basis with density fitting, in SMD's continuum of water at 25 °C, with SMD18's radii for Br and I and at least 2 Å for each metal. Elements past Kr have def2's scalar-relativistic core potentials, and there is no other relativity, no spin–orbit coupling and no counterpoise correction. The second continuum is C-PCM, with 1.2 times the van der Waals radii (1.32 Å for H, and at least 2.4 Å for metals) and no surface tensions. The values in a vacuum are on the same structures. There most ions with two or more negative charges don't bind their last electrons, which only the basis holds in. CCSD(T) is a composite estimate of its basis limit in a vacuum, with ωB97M-V's solvation energy added: Hartree–Fock in quadruple zeta, MP2's correlation extrapolated from triple and quadruple zeta (both by PySCF), and Psi4's DLPNO-CCSD(T) less its local MP2 in triple zeta, with its normal cut-offs, but for a tight one on pairs and looser ones on triples. The bases are jun-cc-pV(n+d)Z for H, B to F and Al to Cl, cc-pwCVnZ for the d block, and aug-cc-pwCVnZ less its highest diffuse shell for the heavier p block, with core potentials from Cu on. The d block's outer cores and the heavier p block's d shells are correlated, and other cores are frozen. On 14 small reactions of ours, the local approximation was 0.014 eV (0.6% of their mean size) from canonical CCSD(T) on average, and at most 0.04 eV (3%), and bound every complex a little too weakly.", "charges_and_bond_orders": "Charges, Wiberg's bond orders (both in intrinsic atomic orbitals) and frontier levels are ωB97M-V's in SMD. Atoms are numbered by their lines in that point's own structure, and angles are in degrees.", "free_energies": "A free energy adds to each method's energy the zero-point and thermal terms of a rigid rotor and harmonic oscillator, with Grimme's free-rotor entropy for soft modes, at 1 mol/L. Each state is the lowest arrangement that was found for it, with no symmetry number or entropy of conformers, so values are for one bond. Changes of conformer and of hydrogen bonds, the moves of protons away from an intermediate's centre or within the reactants' and products' complexes, and a metal's uptake of water are all taken to be fast.", "barriers_and_rates": "The barrier is the largest rise in free energy along the path, from the separate reactants, their complex, or any intermediate that is reached before that rise's top. B3LYP-D4, with estimated thermal terms, judges which minima off the path are so reached. But where such a minimum seemed deep enough to raise the barrier, and its way in lay within about 30 kJ/mol of that top, ωB97M-V at 25 °C settles it for all methods. Every method's barrier is along the path that is lowest by ωB97M-V, which needn't be its own lowest. Rates are Eyring's, with no tunnelling or recrossing. The continuum is that of pure water at 25 °C at every temperature, which is a rough stand-in for a hot or concentrated bath, and its own entropy is counted in the energy. Bringing molecules together costs a gas's entropy here, so a barrier from the separate reactants probably grows too fast with temperature, by roughly 15 kJ/mol in 100 K, and these rates give no reliable activation energy."}, "known_errors": "These calculations missed their check against measurements, in every method. On 31 measured rates of molecules in water, ωB97M-V's barriers are 13 kJ/mol (17%) off on average, which is over a hundredfold in rate. It orders 49 of 53 clearly different pairs of molecules' rates rightly, but its differences are about as far off as the measured ones are large. Against 19 etch rates of Si, Ge and their compounds, each taken as one site's barrier, it's 27 kJ/mol (30%) off, and orders only 16 of 21 clear pairs rightly, so it doesn't predict selectivities. Its 22 activation energies are 30 kJ/mol (51%) too low on average. No molecule tested an oxidation, fluoride's attack on Si, or any bond of Si or Ge but Si–O, and nothing tested HfO₂, ZrO₂, a low-k film or any III–V compound but AlN. For Si–O bonds, ωB97M-V's barriers are 13 kJ/mol (19%) too high on average for four methylsiloxanes with H₃O⁺ and OH⁻, but 30 (30%) too low against six etch rates of silica. H₃O⁺ has to stay beside the bond, and one of its own few waters attacks, so its barrier is probably higher than in a bath. Water's own path also runs in such a bath, so a barrier above water's doesn't mean that this etchant slows the step. In our own tests, three new searches in place of the one, with an earlier and less thorough way of following them up, moved 102 barriers by 4 kJ/mol (6%) on average, 13 of them by over 10, and by at most 26. Converging and vibrating the structures again in a triple-zeta basis on every atom moved 21 smaller cases' barriers by 1.2 kJ/mol (1.4%) on average, and by at most 4. The forces leave out the grid's response. Adding it, on a finer grid, moved 34 structures' free energies by 0.3 kJ/mol on average (0.4% of a typical barrier), and by at most 3.", "separate_reactants": {"about": "The zero of every level is the cluster alone at 1 mol/L, and the etchant together with its waters at 1 mol/L, each in the continuum.", "cluster": {"centre": "Si2", "centre's_charge": 2.02, "centre's_neighbours": [{"atoms": "Si2–O10", "group": "O(Si), which leaves", "length_ang": 1.638, "bond_order": 0.71, "charge": -1.01, "hydrogen_bonds_accepted": 0}, {"atoms": "Si2–F1", "group": "F", "length_ang": 1.573, "bond_order": 0.69, "charge": -0.54, "hydrogen_bonds_accepted": 0, "angle_from_the_leaving_atom": 112}, {"atoms": "Si2–O3", "group": "O(Si)", "length_ang": 1.638, "bond_order": 0.71, "charge": -1.01, "hydrogen_bonds_accepted": 0, "angle_from_the_leaving_atom": 107}, {"atoms": "Si2–O11", "group": "O(Si)", "length_ang": 1.638, "bond_order": 0.71, "charge": -1.01, "hydrogen_bonds_accepted": 0, "angle_from_the_leaving_atom": 107}], "highest_filled_eV": -12.175, "lowest_empty_eV": 0.788}, "etchant_with_its_waters": {"molecules": "H₃O⁺ + 3 H₂O", "highest_filled_eV": -12.24, "imaginary_modes_counted_as_real_per_cm": ["30i"]}}, "mechanism": "associative: the centre takes a new group, and the bond breaks afterwards", "lowest_path_found": [{"point": "the reactants' complex", "molecules": "Si₄H₃O₆F + H₃O⁺ + 3 H₂O", "energy_without_thermal_terms_by_ωB97M-V_kJ_per_mol": -23.5, "centre": "Si2", "centre's_charge": 2.01, "centre's_neighbours": [{"atoms": "Si2–O10", "group": "O(Si), which leaves", "length_ang": 1.643, "bond_order": 0.7, "charge": -1.0, "hydrogen_bonds_accepted": 1}, {"atoms": "Si2–F1", "group": "F", "length_ang": 1.571, "bond_order": 0.7, "charge": -0.54, "hydrogen_bonds_accepted": 0, "angle_from_the_leaving_atom": 112}, {"atoms": "Si2–O3", "group": "O(Si)", "length_ang": 1.643, "bond_order": 0.7, "charge": -1.0, "hydrogen_bonds_accepted": 1, "angle_from_the_leaving_atom": 106}, {"atoms": "Si2–O11", "group": "O(Si)", "length_ang": 1.632, "bond_order": 0.73, "charge": -1.01, "hydrogen_bonds_accepted": 0, "angle_from_the_leaving_atom": 107}]}, {"point": "saddle 1", "what": "Between the two ends of its descents, Si2–O15 forms and H24 moves from O14 to O13.", "unstable_mode_per_cm": "88i", "that_mode_mostly_changes": ["Si2–O15"], "free_energy_at_25_C_kJ_per_mol": {"ωB97M-V": 58.8, "PBE0-D3(BJ)": 59.8, "r²SCAN-D4": 55.5, "LC-ωPBE-D3(BJ)": 61.3, "ωB97M-V in C-PCM": 69.0}, "energy_without_thermal_terms_by_ωB97M-V_kJ_per_mol": -12.0, "centre": "Si2", "centre's_charge": 1.96, "centre's_neighbours": [{"atoms": "Si2–O10", "group": "O(Si), which leaves", "length_ang": 1.651, "bond_order": 0.69, "charge": -1.01, "hydrogen_bonds_accepted": 0}, {"atoms": "Si2–F1", "group": "F", "length_ang": 1.587, "bond_order": 0.67, "charge": -0.55, "hydrogen_bonds_accepted": 0, "angle_from_the_leaving_atom": 121}, {"atoms": "Si2–O3", "group": "O(Si)", "length_ang": 1.683, "bond_order": 0.66, "charge": -1.02, "hydrogen_bonds_accepted": 0, "angle_from_the_leaving_atom": 101}, {"atoms": "Si2–O11", "group": "O(Si)", "length_ang": 1.652, "bond_order": 0.69, "charge": -1.01, "hydrogen_bonds_accepted": 0, "angle_from_the_leaving_atom": 110}, {"atoms": "Si2–O15", "group": "OH₂", "length_ang": 2.327, "bond_order": 0.19, "charge": -0.69, "hydrogen_bonds_accepted": 1, "angle_from_the_leaving_atom": 80}], "other_changing_bonds": [{"atoms": "O13–H24", "length_ang": 1.084, "bond_order": 0.56}, {"atoms": "O14–H24", "length_ang": 1.388, "bond_order": 0.27}]}, {"point": "intermediate 1", "what": "an adduct", "molecules": "Si₄H₅O₇F + H₃O⁺ + 2 H₂O", "free_energy_at_25_C_kJ_per_mol": {"ωB97M-V": 53.4, "PBE0-D3(BJ)": 51.5, "r²SCAN-D4": 48.7, "LC-ωPBE-D3(BJ)": 51.2, "ωB97M-V in C-PCM": 69.0}, "energy_without_thermal_terms_by_ωB97M-V_kJ_per_mol": -18.3, "centre": "Si2", "centre's_charge": 1.94, "centre's_neighbours": [{"atoms": "Si2–O10", "group": "O(Si), which leaves", "length_ang": 1.671, "bond_order": 0.66, "charge": -1.02, "hydrogen_bonds_accepted": 0}, {"atoms": "Si2–F1", "group": "F", "length_ang": 1.615, "bond_order": 0.64, "charge": -0.57, "hydrogen_bonds_accepted": 0, "angle_from_the_leaving_atom": 128}, {"atoms": "Si2–O3", "group": "O(Si)", "length_ang": 1.722, "bond_order": 0.61, "charge": -1.02, "hydrogen_bonds_accepted": 0, "angle_from_the_leaving_atom": 96}, {"atoms": "Si2–O11", "group": "O(Si)", "length_ang": 1.687, "bond_order": 0.63, "charge": -1.0, "hydrogen_bonds_accepted": 1, "angle_from_the_leaving_atom": 109}, {"atoms": "Si2–O15", "group": "OH₂", "length_ang": 1.928, "bond_order": 0.39, "charge": -0.68, "hydrogen_bonds_accepted": 0, "angle_from_the_leaving_atom": 85}]}, {"point": "saddle 2", "what": "Between the two ends of its descents, Si2–O15 forms and H19 moves from O12 to O14.", "unstable_mode_per_cm": "35i", "that_mode_mostly_changes": ["Si2–O15"], "free_energy_at_25_C_kJ_per_mol": {"ωB97M-V": 63.7, "PBE0-D3(BJ)": 66.4, "r²SCAN-D4": 59.7, "LC-ωPBE-D3(BJ)": 64.3, "ωB97M-V in C-PCM": 72.4}, "energy_without_thermal_terms_by_ωB97M-V_kJ_per_mol": -4.0, "centre": "Si2", "centre's_charge": 1.93, "centre's_neighbours": [{"atoms": "Si2–O10", "group": "O(Si), which leaves", "length_ang": 1.735, "bond_order": 0.59, "charge": -1.0, "hydrogen_bonds_accepted": 1}, {"atoms": "Si2–F1", "group": "F", "length_ang": 1.617, "bond_order": 0.62, "charge": -0.57, "hydrogen_bonds_accepted": 0, "angle_from_the_leaving_atom": 92}, {"atoms": "Si2–O3", "group": "O(Si)", "length_ang": 1.668, "bond_order": 0.67, "charge": -1.02, "hydrogen_bonds_accepted": 0, "angle_from_the_leaving_atom": 99}, {"atoms": "Si2–O11", "group": "O(Si)", "length_ang": 1.678, "bond_order": 0.65, "charge": -1.02, "hydrogen_bonds_accepted": 0, "angle_from_the_leaving_atom": 95}, {"atoms": "Si2–O13", "group": "OH₂", "length_ang": 1.939, "bond_order": 0.38, "charge": -0.66, "hydrogen_bonds_accepted": 0, "angle_from_the_leaving_atom": 168}, {"atoms": "Si2–O15", "group": "OH₂", "length_ang": 3.052, "bond_order": 0.04, "charge": -0.69, "hydrogen_bonds_accepted": 1, "angle_from_the_leaving_atom": 87}], "other_changing_bonds": [{"atoms": "O12–H19", "length_ang": 1.072, "bond_order": 0.57}, {"atoms": "O14–H19", "length_ang": 1.411, "bond_order": 0.26}]}, {"point": "intermediate 2", "what": "an adduct", "molecules": "Si₄H₇O₈F + H₃O⁺ + H₂O", "free_energy_at_25_C_kJ_per_mol": {"ωB97M-V": 47.1, "PBE0-D3(BJ)": 54.2, "r²SCAN-D4": 45.6, "LC-ωPBE-D3(BJ)": 47.2, "ωB97M-V in C-PCM": 64.9}, "energy_without_thermal_terms_by_ωB97M-V_kJ_per_mol": -32.5, "centre": "Si2", "centre's_charge": 1.87, "centre's_neighbours": [{"atoms": "Si2–O10", "group": "O(Si), which leaves", "length_ang": 1.728, "bond_order": 0.6, "charge": -1.02, "hydrogen_bonds_accepted": 0}, {"atoms": "Si2–F1", "group": "F", "length_ang": 1.662, "bond_order": 0.54, "charge": -0.62, "hydrogen_bonds_accepted": 0, "angle_from_the_leaving_atom": 94}, {"atoms": "Si2–O3", "group": "O(Si)", "length_ang": 1.786, "bond_order": 0.52, "charge": -0.97, "hydrogen_bonds_accepted": 1, "angle_from_the_leaving_atom": 95}, {"atoms": "Si2–O11", "group": "O(Si)", "length_ang": 1.725, "bond_order": 0.58, "charge": -1.03, "hydrogen_bonds_accepted": 0, "angle_from_the_leaving_atom": 96}, {"atoms": "Si2–O12", "group": "OH₂", "length_ang": 1.937, "bond_order": 0.37, "charge": -0.66, "hydrogen_bonds_accepted": 0, "angle_from_the_leaving_atom": 90}, {"atoms": "Si2–O13", "group": "OH₂", "length_ang": 1.894, "bond_order": 0.4, "charge": -0.67, "hydrogen_bonds_accepted": 0, "angle_from_the_leaving_atom": 174}]}, {"point": "saddle 3", "what": "Between the two ends of its descents, H21 moves from O13 to O10.", "unstable_mode_per_cm": "370i", "that_mode_mostly_changes": ["O13–H21", "O10–H21"], "free_energy_at_25_C_kJ_per_mol": {"ωB97M-V": 50.8, "PBE0-D3(BJ)": 56.2, "r²SCAN-D4": 47.2, "LC-ωPBE-D3(BJ)": 48.7, "ωB97M-V in C-PCM": 64.2}, "energy_without_thermal_terms_by_ωB97M-V_kJ_per_mol": -19.4, "centre": "Si2", "centre's_charge": 1.88, "centre's_neighbours": [{"atoms": "Si2–O10", "group": "OH(Si), which leaves", "length_ang": 1.858, "bond_order": 0.45, "charge": -0.88, "hydrogen_bonds_accepted": 0}, {"atoms": "Si2–F1", "group": "F", "length_ang": 1.661, "bond_order": 0.55, "charge": -0.62, "hydrogen_bonds_accepted": 0, "angle_from_the_leaving_atom": 92}, {"atoms": "Si2–O3", "group": "O(Si)", "length_ang": 1.716, "bond_order": 0.61, "charge": -1.02, "hydrogen_bonds_accepted": 0, "angle_from_the_leaving_atom": 93}, {"atoms": "Si2–O11", "group": "O(Si)", "length_ang": 1.716, "bond_order": 0.59, "charge": -1.03, "hydrogen_bonds_accepted": 0, "angle_from_the_leaving_atom": 94}, {"atoms": "Si2–O14", "group": "OH₂", "length_ang": 1.874, "bond_order": 0.42, "charge": -0.67, "hydrogen_bonds_accepted": 0, "angle_from_the_leaving_atom": 89}, {"atoms": "Si2–O15", "group": "OH₂", "length_ang": 1.9, "bond_order": 0.39, "charge": -0.65, "hydrogen_bonds_accepted": 0, "angle_from_the_leaving_atom": 175}], "other_changing_bonds": [{"atoms": "O10–H21", "length_ang": 1.158, "bond_order": 0.46}, {"atoms": "O13–H21", "length_ang": 1.266, "bond_order": 0.36}]}, {"point": "intermediate 3", "what": "an adduct", "molecules": "Si₄H₈O₈F⁺ + 2 H₂O", "free_energy_at_25_C_kJ_per_mol": {"ωB97M-V": 50.7, "PBE0-D3(BJ)": 57.3, "r²SCAN-D4": 49.6, "LC-ωPBE-D3(BJ)": 50.4, "ωB97M-V in C-PCM": 56.8}, "energy_without_thermal_terms_by_ωB97M-V_kJ_per_mol": -22.7, "centre": "Si2", "centre's_charge": 1.89, "centre's_neighbours": [{"atoms": "Si2–O10", "group": "OH(Si), which leaves", "length_ang": 1.922, "bond_order": 0.39, "charge": -0.83, "hydrogen_bonds_accepted": 0}, {"atoms": "Si2–F1", "group": "F", "length_ang": 1.654, "bond_order": 0.55, "charge": -0.62, "hydrogen_bonds_accepted": 0, "angle_from_the_leaving_atom": 90}, {"atoms": "Si2–O3", "group": "O(Si)", "length_ang": 1.717, "bond_order": 0.61, "charge": -1.02, "hydrogen_bonds_accepted": 0, "angle_from_the_leaving_atom": 92}, {"atoms": "Si2–O11", "group": "O(Si)", "length_ang": 1.71, "bond_order": 0.6, "charge": -1.03, "hydrogen_bonds_accepted": 0, "angle_from_the_leaving_atom": 93}, {"atoms": "Si2–O14", "group": "OH₂", "length_ang": 1.837, "bond_order": 0.45, "charge": -0.69, "hydrogen_bonds_accepted": 0, "angle_from_the_leaving_atom": 88}, {"atoms": "Si2–O15", "group": "OH₂", "length_ang": 1.881, "bond_order": 0.4, "charge": -0.65, "hydrogen_bonds_accepted": 0, "angle_from_the_leaving_atom": 176}]}, {"point": "saddle 4", "what": "Between the two ends of its descents, Si2–O10 breaks.", "unstable_mode_per_cm": "76i", "that_mode_mostly_changes": ["Si2–O10"], "free_energy_at_25_C_kJ_per_mol": {"ωB97M-V": 54.3, "PBE0-D3(BJ)": 60.2, "r²SCAN-D4": 50.7, "LC-ωPBE-D3(BJ)": 55.2, "ωB97M-V in C-PCM": 60.3}, "energy_without_thermal_terms_by_ωB97M-V_kJ_per_mol": -12.1, "centre": "Si2", "centre's_charge": 1.92, "centre's_neighbours": [{"atoms": "Si2–O10", "group": "OH(Si), which leaves", "length_ang": 2.476, "bond_order": 0.15, "charge": -0.87, "hydrogen_bonds_accepted": 0}, {"atoms": "Si2–F1", "group": "F", "length_ang": 1.645, "bond_order": 0.57, "charge": -0.6, "hydrogen_bonds_accepted": 0, "angle_from_the_leaving_atom": 82}, {"atoms": "Si2–O3", "group": "O(Si)", "length_ang": 1.688, "bond_order": 0.65, "charge": -1.01, "hydrogen_bonds_accepted": 0, "angle_from_the_leaving_atom": 83}, {"atoms": "Si2–O11", "group": "O(Si)", "length_ang": 1.689, "bond_order": 0.64, "charge": -1.02, "hydrogen_bonds_accepted": 0, "angle_from_the_leaving_atom": 87}, {"atoms": "Si2–O14", "group": "OH₂", "length_ang": 1.865, "bond_order": 0.44, "charge": -0.67, "hydrogen_bonds_accepted": 0, "angle_from_the_leaving_atom": 80}, {"atoms": "Si2–O15", "group": "OH₂", "length_ang": 1.744, "bond_order": 0.52, "charge": -0.71, "hydrogen_bonds_accepted": 0, "angle_from_the_leaving_atom": 175}], "other_imaginary_modes_counted_as_real_per_cm": ["71i"]}, {"point": "the products' complex", "molecules": "Si₄H₅O₇F + H₃O⁺ + 2 H₂O", "energy_without_thermal_terms_by_ωB97M-V_kJ_per_mol": -93.0, "centre": "Si2", "centre's_charge": 2.01, "centre's_neighbours": [{"atoms": "Si2–O10", "group": "OH(Si), which leaves", "length_ang": 4.17, "bond_order": 0, "charge": -0.88, "hydrogen_bonds_accepted": 1}, {"atoms": "Si2–F1", "group": "F", "length_ang": 1.593, "bond_order": 0.65, "charge": -0.57, "hydrogen_bonds_accepted": 0}, {"atoms": "Si2–O3", "group": "O(Si)", "length_ang": 1.633, "bond_order": 0.72, "charge": -1.01, "hydrogen_bonds_accepted": 0}, {"atoms": "Si2–O11", "group": "O(Si)", "length_ang": 1.632, "bond_order": 0.72, "charge": -1.01, "hydrogen_bonds_accepted": 0}, {"atoms": "Si2–O15", "group": "OH", "length_ang": 1.613, "bond_order": 0.79, "charge": -0.89, "hydrogen_bonds_accepted": 1}]}], "barrier": {"range_over_the_methods_kJ_per_mol": 12.7, "that_range_as_percent_of_ωB97M-V's_barrier": 20, "by_ωB97M-V_it_runs": "from the separate reactants to saddle 2", "its_parts_by_ωB97M-V_kJ_per_mol": {"energy_in_a_vacuum": 10.3, "the_continuum": -14.3, "zero_point_energy": 9.4, "thermal_enthalpy": -3.3, "minus_T_times_entropy": 61.7}, "the_same_rise_by_the_structures'_B3LYP-D4_kJ_per_mol": 60.5}, "rates": [{"celsius": 25, "barrier_by_ωB97M-V_kJ_per_mol": 63.7, "log10_of_the_rate_per_second_with_1_mol_per_L_of_etchant": {"ωB97M-V": 1.6, "PBE0-D3(BJ)": 1.2, "r²SCAN-D4": 2.3, "LC-ωPBE-D3(BJ)": 1.5, "ωB97M-V in C-PCM": 0.1}, "log10_of_the_dilute_rate_constant_from_the_separate_reactants_by_ωB97M-V_L_per_mol_s": 1.6}, {"celsius": 80, "barrier_by_ωB97M-V_kJ_per_mol": 75.0, "log10_of_the_rate_per_second_with_1_mol_per_L_of_etchant": {"ωB97M-V": 1.8, "PBE0-D3(BJ)": 1.4, "r²SCAN-D4": 2.4, "LC-ωPBE-D3(BJ)": 1.7, "ωB97M-V in C-PCM": 0.5}}, {"celsius": 160, "barrier_by_ωB97M-V_kJ_per_mol": 91.2, "log10_of_the_rate_per_second_with_1_mol_per_L_of_etchant": {"ωB97M-V": 2.0, "PBE0-D3(BJ)": 1.6, "r²SCAN-D4": 2.4, "LC-ωPBE-D3(BJ)": 1.9, "ωB97M-V in C-PCM": 0.9}}], "another_path": {"mechanism": "associative: the centre takes a new group, and the bond breaks afterwards", "points": ["the reactants' complex", "saddle 1", "intermediate 1", {"point": "saddle 5", "what": "Between the two ends of its descents, Si2–O10 breaks, H19 moves from O12 to O10 and H25 moves from O14 to O15.", "unstable_mode_per_cm": "580i", "that_mode_mostly_changes": ["O10–H19", "O12–H19"], "free_energy_at_25_C_kJ_per_mol": {"ωB97M-V": 64.1, "PBE0-D3(BJ)": 60.4, "r²SCAN-D4": 52.2, "LC-ωPBE-D3(BJ)": 60.4, "ωB97M-V in C-PCM": 76.7}, "energy_without_thermal_terms_by_ωB97M-V_kJ_per_mol": 6.6, "centre": "Si2", "centre's_charge": 1.95, "centre's_neighbours": [{"atoms": "Si2–O10", "group": "O(Si), which leaves", "length_ang": 1.938, "bond_order": 0.4, "charge": -0.92, "hydrogen_bonds_accepted": 1}, {"atoms": "Si2–F1", "group": "F", "length_ang": 1.658, "bond_order": 0.55, "charge": -0.62, "hydrogen_bonds_accepted": 0, "angle_from_the_leaving_atom": 170}, {"atoms": "Si2–O3", "group": "O(Si)", "length_ang": 1.67, "bond_order": 0.68, "charge": -1.01, "hydrogen_bonds_accepted": 0, "angle_from_the_leaving_atom": 89}, {"atoms": "Si2–O11", "group": "O(Si)", "length_ang": 1.657, "bond_order": 0.68, "charge": -1.02, "hydrogen_bonds_accepted": 0, "angle_from_the_leaving_atom": 92}, {"atoms": "Si2–O14", "group": "OH₂", "length_ang": 1.707, "bond_order": 0.62, "charge": -0.71, "hydrogen_bonds_accepted": 0, "angle_from_the_leaving_atom": 84}], "other_changing_bonds": [{"atoms": "O10–H19", "length_ang": 1.212, "bond_order": 0.41}, {"atoms": "O12–H19", "length_ang": 1.208, "bond_order": 0.41}, {"atoms": "O14–H25", "length_ang": 1.065, "bond_order": 0.57}, {"atoms": "O15–H25", "length_ang": 1.419, "bond_order": 0.25}]}, "the products' complex"], "barrier_at_25_C_kJ_per_mol": {"ωB97M-V": 64.1, "PBE0-D3(BJ)": 60.4, "r²SCAN-D4": 55.5, "LC-ωPBE-D3(BJ)": 61.3, "ωB97M-V in C-PCM": 76.7}}, "a_third_path": {"mechanism": "associative: the centre takes a new group, and the bond breaks afterwards", "points": ["the reactants' complex", "saddle 1", "intermediate 1", {"point": "saddle 6", "what": "Between the two ends of its descents, H25 moves from O14 to O13.", "unstable_mode_per_cm": "75i", "that_mode_mostly_changes": ["O13–H25", "O14–H25"], "free_energy_at_25_C_kJ_per_mol": {"ωB97M-V": 69.0, "PBE0-D3(BJ)": 65.4, "r²SCAN-D4": 59.9, "LC-ωPBE-D3(BJ)": 65.7, "ωB97M-V in C-PCM": 87.2}, "energy_without_thermal_terms_by_ωB97M-V_kJ_per_mol": -1.0, "centre": "Si2", "centre's_charge": 1.94, "centre's_neighbours": [{"atoms": "Si2–O10", "group": "O(Si), which leaves", "length_ang": 1.787, "bond_order": 0.52, "charge": -0.99, "hydrogen_bonds_accepted": 1}, {"atoms": "Si2–F1", "group": "F", "length_ang": 1.663, "bond_order": 0.56, "charge": -0.61, "hydrogen_bonds_accepted": 0, "angle_from_the_leaving_atom": 158}, {"atoms": "Si2–O3", "group": "O(Si)", "length_ang": 1.666, "bond_order": 0.66, "charge": -1.02, "hydrogen_bonds_accepted": 0, "angle_from_the_leaving_atom": 99}, {"atoms": "Si2–O11", "group": "O(Si)", "length_ang": 1.704, "bond_order": 0.64, "charge": -1.01, "hydrogen_bonds_accepted": 0, "angle_from_the_leaving_atom": 91}, {"atoms": "Si2–O14", "group": "OH₂", "length_ang": 1.761, "bond_order": 0.55, "charge": -0.72, "hydrogen_bonds_accepted": 0, "angle_from_the_leaving_atom": 83}], "other_changing_bonds": [{"atoms": "O13–H25", "length_ang": 1.31, "bond_order": 0.33}, {"atoms": "O14–H25", "length_ang": 1.121, "bond_order": 0.5}]}, {"point": "intermediate 4", "what": "an adduct", "molecules": "Si₄H₄O₇F⁻ + 2 H₃O⁺ + H₂O", "free_energy_at_25_C_kJ_per_mol": {"ωB97M-V": 64.9, "PBE0-D3(BJ)": 62.6, "r²SCAN-D4": 56.3, "LC-ωPBE-D3(BJ)": 63.3, "ωB97M-V in C-PCM": 87.0}, "energy_without_thermal_terms_by_ωB97M-V_kJ_per_mol": -7.4, "centre": "Si2", "centre's_charge": 1.92, "centre's_neighbours": [{"atoms": "Si2–O10", "group": "O(Si), which leaves", "length_ang": 1.732, "bond_order": 0.57, "charge": -0.98, "hydrogen_bonds_accepted": 1}, {"atoms": "Si2–F1", "group": "F", "length_ang": 1.686, "bond_order": 0.52, "charge": -0.64, "hydrogen_bonds_accepted": 0, "angle_from_the_leaving_atom": 90}, {"atoms": "Si2–O3", "group": "O(Si)", "length_ang": 1.77, "bond_order": 0.55, "charge": -1.04, "hydrogen_bonds_accepted": 0, "angle_from_the_leaving_atom": 92}, {"atoms": "Si2–O11", "group": "O(Si)", "length_ang": 1.69, "bond_order": 0.65, "charge": -1.02, "hydrogen_bonds_accepted": 0, "angle_from_the_leaving_atom": 108}, {"atoms": "Si2–O14", "group": "OH", "length_ang": 1.694, "bond_order": 0.67, "charge": -0.8, "hydrogen_bonds_accepted": 1, "angle_from_the_leaving_atom": 125}], "imaginary_modes_counted_as_real_per_cm": ["10i"]}, {"point": "saddle 7", "what": "Between the two ends of its descents, Si2–O10 breaks and H25 moves from O13 to O10.", "unstable_mode_per_cm": "337i", "that_mode_mostly_changes": ["O10–H25", "O13–H25"], "free_energy_at_25_C_kJ_per_mol": {"ωB97M-V": 67.9, "PBE0-D3(BJ)": 64.0, "r²SCAN-D4": 58.2, "LC-ωPBE-D3(BJ)": 65.0, "ωB97M-V in C-PCM": 86.4}, "energy_without_thermal_terms_by_ωB97M-V_kJ_per_mol": 0.0, "centre": "Si2", "centre's_charge": 1.92, "centre's_neighbours": [{"atoms": "Si2–O10", "group": "O(Si), which leaves", "length_ang": 1.943, "bond_order": 0.39, "charge": -0.95, "hydrogen_bonds_accepted": 1}, {"atoms": "Si2–F1", "group": "F", "length_ang": 1.681, "bond_order": 0.54, "charge": -0.63, "hydrogen_bonds_accepted": 0, "angle_from_the_leaving_atom": 176}, {"atoms": "Si2–O3", "group": "O(Si)", "length_ang": 1.712, "bond_order": 0.59, "charge": -0.99, "hydrogen_bonds_accepted": 1, "angle_from_the_leaving_atom": 88}, {"atoms": "Si2–O11", "group": "O(Si)", "length_ang": 1.668, "bond_order": 0.67, "charge": -1.01, "hydrogen_bonds_accepted": 0, "angle_from_the_leaving_atom": 90}, {"atoms": "Si2–O14", "group": "OH", "length_ang": 1.647, "bond_order": 0.77, "charge": -0.89, "hydrogen_bonds_accepted": 0, "angle_from_the_leaving_atom": 84}], "other_changing_bonds": [{"atoms": "O10–H25", "length_ang": 1.274, "bond_order": 0.35}, {"atoms": "O13–H25", "length_ang": 1.151, "bond_order": 0.47}]}, "the products' complex"], "barrier_at_25_C_kJ_per_mol": {"ωB97M-V": 69.0, "PBE0-D3(BJ)": 65.4, "r²SCAN-D4": 59.9, "LC-ωPBE-D3(BJ)": 65.7, "ωB97M-V in C-PCM": 87.2}}, "net_reaction": {"about": "That bond's reaction with the neutral reagent, between separate molecules in the continuum with no explicit water, each at 1 mol/L but for water, which is pure. Against eight measured equilibria, ωB97M-V's net reactions are 28 kJ/mol (109%) too favourable for the four in which HF replaces a borate's OH, and 6 (47%) off on average for the rest.", "smiles": "F[Si]12O[SiH]3O[SiH](O[SiH](O3)O1)O2 + O >> O[SiH]1O[SiH]2O[SiH](O1)O[Si](O)(F)O2", "free_energy_at_25_C_kJ_per_mol": {"ωB97M-V": -59.5, "PBE0-D3(BJ)": -63.2, "r²SCAN-D4": -66.3, "LC-ωPBE-D3(BJ)": -59.0, "CCSD(T)": -62.3, "ωB97M-V in C-PCM": -60.2}, "energy_without_thermal_terms_by_ωB97M-V_kJ_per_mol": -81.6}, "starts_in_the_search": 9589, "series": ["SiF with three bridges to a siloxane cage, in which what changes is the cage", "SiR with three bridges to the cage Si₄O₆, in which what changes is the group R on the centre", "SiF–O at a corner of the cage Si₄O₆, whose other corners bear H with each etchant"], "structures_ang": {"the separate cluster": ["F -0.163 0.864 -3.147", "Si -0.085 0.448 -1.631", "O 0.970 1.374 -0.787", "Si 1.143 1.030 0.836", "O -0.401 1.107 1.436", "Si -1.578 0.168 0.741", "O -0.970 -1.375 0.785", "Si 0.524 -1.666 0.128", "O 1.533 -0.581 0.873", "O 0.401 -1.105 -1.438", "O -1.532 0.581 -0.875", "H 2.094 1.893 1.518", "H -2.894 0.312 1.342", "H 0.960 -3.050 0.219"], "the reactants' complex": ["F -1.564 -1.979 1.871", "Si -1.502 -0.523 1.285", "O -0.095 0.234 1.668", "Si 0.101 1.797 1.101", "O -1.240 2.599 1.635", "Si -2.746 2.009 1.264", "O -2.731 1.849 -0.387", "Si -1.529 0.977 -1.110", "O -0.113 1.644 -0.543", "O -1.586 -0.517 -0.356", "O -2.710 0.436 1.820", "O 2.189 -1.609 -0.992", "O 2.351 -1.311 1.558", "O 2.178 0.734 -2.057", "O -0.077 -2.711 -1.510", "H 1.370 2.394 1.482", "H -3.850 2.794 1.787", "H -1.608 0.897 -2.558", "H 2.250 -1.515 0.027", "H -0.761 -2.059 -1.268", "H 2.207 -0.670 -1.403", "H 1.529 -0.862 1.833", "H 2.371 -2.145 2.053", "H 1.489 1.249 -1.595", "H 3.002 1.231 -1.929", "H 1.291 -2.045 -1.223", "H -0.217 -2.898 -2.452"], "saddle 1": ["F -2.774 0.203 1.343", "Si -1.802 -0.240 0.169", "O -2.654 -1.566 -0.419", "Si -2.086 -2.435 -1.695", "O -1.851 -1.319 -2.907", "Si -0.957 0.021 -2.534", "O 0.492 -0.568 -1.958", "Si 0.469 -1.696 -0.731", "O -0.546 -2.890 -1.259", "O -0.342 -0.938 0.497", "O -1.684 0.679 -1.198", "O 1.682 1.748 -0.356", "O 2.725 0.465 1.635", "O 0.818 0.631 3.193", "O -0.678 1.566 1.113", "H -2.930 -3.553 -2.093", "H -0.804 0.960 -3.635", "H 1.793 -2.167 -0.353", "H 2.107 2.581 -0.617", "H 1.636 1.204 -1.163", "H 0.503 -0.244 3.475", "H 2.404 0.990 0.821", "H 3.513 0.914 1.992", "H 1.927 0.508 2.367", "H 0.134 0.977 2.565", "H -1.197 2.382 1.197", "H 0.099 1.789 0.548"], "intermediate 1": ["F 0.886 3.041 -0.047", "Si 1.028 1.447 0.171", "O 2.577 1.428 -0.580", "Si 3.447 0.077 -0.861", "O 2.436 -0.921 -1.735", "Si 0.926 -1.153 -1.104", "O 1.182 -1.726 0.433", "Si 2.175 -0.871 1.460", "O 3.588 -0.676 0.619", "O 1.484 0.623 1.551", "O 0.288 0.364 -0.890", "O -2.247 0.894 -1.804", "O -1.843 -0.623 1.754", "O -3.463 -0.613 -0.277", "O -0.665 1.675 1.065", "H 4.732 0.287 -1.514", "H 0.072 -2.013 -1.910", "H 2.351 -1.513 2.755", "H -2.347 0.675 -2.744", "H -1.296 0.747 -1.584", "H -2.954 0.024 -0.991", "H -2.265 -0.640 2.630", "H -1.233 -1.382 1.739", "H -3.550 -1.505 -0.660", "H -2.864 -0.685 0.542", "H -1.107 0.829 1.367", "H -1.340 2.212 0.615"], "saddle 2": ["F -0.644 1.439 -1.092", "Si 0.578 0.766 -0.275", "O 1.366 1.892 0.671", "Si 2.082 1.465 2.092", "O 3.045 0.161 1.727", "Si 2.332 -1.163 1.019", "O 1.118 -1.598 2.063", "Si -0.005 -0.418 2.385", "O 0.869 0.837 3.034", "O -0.507 0.122 0.916", "O 1.577 -0.582 -0.320", "O -3.126 -1.237 -1.661", "O 1.556 1.266 -1.873", "O -3.172 0.114 0.419", "O -0.648 -1.233 -2.229", "H 2.805 2.554 2.732", "H 3.270 -2.242 0.742", "H -1.085 -0.874 3.251", "H -3.197 -0.625 -0.783", "H -3.636 -0.817 -2.376", "H -2.131 -1.253 -1.944", "H 2.511 1.082 -1.877", "H 1.417 2.150 -2.257", "H -2.208 0.213 0.626", "H -3.510 1.014 0.284", "H -0.437 -0.931 -3.128", "H -0.221 -2.101 -2.145"], "intermediate 2": ["F -1.228 0.995 -1.117", "Si -0.832 -0.149 0.022", "O 0.825 0.485 0.220", "Si 1.619 0.541 1.665", "O 1.605 -1.005 2.258", "Si 0.107 -1.722 2.392", "O -0.752 -0.709 3.390", "Si -0.921 0.855 2.842", "O 0.647 1.404 2.690", "O -1.505 0.756 1.331", "O -0.568 -1.600 0.917", "O -2.583 -0.883 -0.363", "O -0.269 -1.168 -1.473", "O 0.711 0.147 -3.602", "O 1.820 1.607 -1.798", "H 2.962 1.098 1.548", "H 0.188 -3.084 2.908", "H -1.709 1.680 3.751", "H -2.955 -1.430 0.351", "H 0.312 -1.919 -1.271", "H 0.052 0.574 -4.176", "H 1.427 1.111 -2.600", "H -3.264 -0.236 -0.615", "H 1.302 -0.349 -4.194", "H 0.071 -0.708 -2.290", "H 1.401 1.171 -0.940", "H 1.533 2.538 -1.844"], "saddle 3": ["F -1.999 1.354 -0.810", "Si -1.183 0.014 -0.268", "O -2.021 -0.007 1.229", "Si -1.456 -0.398 2.698", "O -0.709 -1.876 2.544", "Si 0.404 -1.988 1.316", "O 1.539 -0.820 1.680", "Si 0.987 0.725 1.844", "O -0.202 0.669 2.977", "O 0.202 1.059 0.396", "O -0.338 -1.461 -0.030", "O 2.258 -0.093 -2.067", "O 1.562 2.372 -1.112", "O -0.350 0.041 -1.946", "O -2.549 -1.000 -1.114", "H -2.447 -0.376 3.768", "H 0.995 -3.316 1.204", "H 2.035 1.700 2.117", "H 2.700 -0.606 -1.370", "H 2.667 -0.372 -2.902", "H 0.786 1.730 -0.345", "H 1.060 2.913 -1.744", "H 1.995 1.652 -1.633", "H 0.643 -0.133 -2.001", "H -0.544 0.815 -2.502", "H -2.577 -1.944 -0.875", "H -3.457 -0.653 -1.055"], "intermediate 3": ["F -1.212 -1.324 0.927", "Si -0.887 -0.342 -0.363", "O -0.216 -1.629 -1.281", "Si 1.054 -1.628 -2.290", "O 0.828 -0.354 -3.336", "Si 0.497 1.105 -2.621", "O 1.822 1.401 -1.649", "Si 2.231 0.260 -0.543", "O 2.362 -1.158 -1.361", "O 0.828 0.086 0.392", "O -0.729 0.844 -1.585", "O 1.074 -0.236 2.908", "O -1.467 0.844 3.197", "O -1.607 0.995 0.671", "O -2.624 -0.700 -0.989", "H 1.297 -2.890 -2.978", "H 0.265 2.176 -3.580", "H 3.379 0.589 0.290", "H 1.191 -1.165 3.170", "H 1.842 0.236 3.270", "H 0.926 -0.064 1.410", "H -1.481 1.711 3.632", "H -0.553 0.501 3.313", "H -1.572 0.960 1.707", "H -1.444 1.901 0.363", "H -3.027 -1.550 -0.734", "H -2.776 -0.571 -1.942"], "saddle 4": ["F 0.389 -2.221 0.758", "Si -0.274 -0.731 0.550", "O 0.905 0.002 1.510", "Si 1.719 1.408 1.403", "O 0.601 2.555 0.962", "Si -0.287 2.171 -0.385", "O 0.829 1.977 -1.597", "Si 2.101 0.939 -1.401", "O 2.724 1.277 0.088", "O 1.464 -0.568 -1.205", "O -0.915 0.695 -0.091", "O 0.471 -2.681 -2.564", "O -2.583 0.997 2.785", "O -1.160 -1.569 -0.862", "O -1.571 -0.961 1.693", "H 2.447 1.761 2.615", "H -1.290 3.176 -0.716", "H 3.078 1.058 -2.479", "H -1.673 -0.948 -1.409", "H 0.877 -3.546 -2.387", "H 0.168 -2.712 -3.487", "H 1.290 -1.225 -1.918", "H -3.230 1.425 2.198", "H -0.612 -2.137 -1.495", "H -1.906 1.674 2.959", "H -1.538 -1.717 2.304", "H -2.021 -0.099 2.171"], "the products' complex": ["F 0.607 3.267 -1.792", "Si 0.198 1.977 -0.951", "O 1.387 1.699 0.134", "Si 1.313 1.575 1.780", "O 0.011 2.509 2.203", "Si -1.447 2.147 1.510", "O -1.702 0.559 1.855", "Si -0.622 -0.663 2.102", "O 0.872 0.039 2.157", "O -0.674 -1.692 0.829", "O -1.172 2.273 -0.116", "O 1.533 -2.610 -0.223", "O -1.921 -0.969 -1.411", "O 2.056 -1.109 -2.108", "O 0.020 0.756 -1.989", "H 2.560 1.975 2.416", "H -2.542 3.001 1.946", "H -0.882 -1.381 3.346", "H 1.392 -3.521 -0.538", "H -2.076 -1.684 -2.051", "H 1.753 -1.973 -1.074", "H -2.787 -0.551 -1.270", "H -1.203 -1.457 0.013", "H 2.043 -1.568 -2.964", "H 1.351 -0.420 -2.158", "H -0.738 0.117 -1.850", "H 0.669 -2.295 0.205"], "saddle 5": ["F -1.617 1.134 1.712", "Si -0.865 0.222 0.550", "O -1.055 -1.203 1.401", "Si -1.748 -2.557 0.777", "O -3.041 -2.018 -0.119", "Si -2.781 -0.914 -1.331", "O -1.604 -1.594 -2.283", "Si -0.215 -2.063 -1.526", "O -0.679 -3.135 -0.354", "O 0.300 -0.723 -0.677", "O -2.043 0.363 -0.607", "O 2.677 -0.819 -0.248", "O 2.481 1.774 -0.883", "O 0.404 1.363 0.586", "O 0.526 3.350 2.065", "H -2.113 -3.546 1.782", "H -3.986 -0.562 -2.068", "H 0.799 -2.593 -2.427", "H 1.480 -0.784 -0.405", "H 2.949 0.114 -0.443", "H 2.890 -0.990 0.686", "H 2.982 2.540 -0.557", "H 2.341 1.932 -1.832", "H 1.182 1.481 -0.063", "H 0.390 2.196 1.249", "H 0.604 3.110 3.004", "H -0.259 3.921 2.011"], "saddle 6": ["F 1.161 -2.498 1.756", "Si 0.924 -1.274 0.657", "O 1.213 -2.061 -0.783", "Si 2.149 -1.421 -1.972", "O 3.564 -0.962 -1.236", "Si 3.466 0.094 0.048", "O 2.682 1.423 -0.571", "Si 1.172 1.115 -1.181", "O 1.407 0.006 -2.389", "O 0.376 0.302 0.017", "O 2.423 -0.595 1.103", "O -1.145 1.664 1.570", "O -2.569 -0.801 -0.466", "O -0.783 -1.466 1.044", "O -3.455 1.597 0.503", "H 2.351 -2.313 -3.106", "H 4.769 0.418 0.615", "H 0.473 2.314 -1.624", "H -0.530 1.129 0.940", "H -3.000 0.035 -0.162", "H -0.794 2.570 1.650", "H -3.265 -1.479 -0.489", "H -2.089 1.709 1.153", "H -1.034 -2.250 1.560", "H -1.615 -1.146 0.363", "H -3.657 2.300 -0.137", "H -4.194 1.590 1.136"], "intermediate 4": ["F -0.689 0.505 1.364", "Si -0.774 0.456 -0.319", "O -0.941 0.214 -2.065", "Si -0.248 1.090 -3.239", "O -0.657 2.676 -2.926", "Si -0.413 3.159 -1.359", "O 1.208 2.881 -1.087", "Si 1.826 1.372 -1.376", "O 1.393 1.016 -2.929", "O 0.953 0.349 -0.400", "O -1.200 2.089 -0.401", "O -1.976 -2.300 1.896", "O 0.406 -2.178 2.985", "O -1.809 -0.869 -0.113", "O 2.102 -1.150 1.329", "H -0.568 0.691 -4.605", "H -0.791 4.548 -1.125", "H 3.260 1.276 -1.132", "H -2.640 -1.944 2.514", "H -1.932 -1.666 1.036", "H -1.075 -2.269 2.358", "H 0.707 -3.056 3.280", "H 0.386 -1.629 3.790", "H -2.110 -1.281 -0.938", "H 1.625 -0.543 0.647", "H 2.537 -1.874 0.839", "H 1.421 -1.565 1.975"], "saddle 7": ["F 0.828 -2.269 1.572", "Si 0.283 -0.711 1.253", "O 1.227 -0.606 -0.171", "Si 2.372 0.573 -0.413", "O 3.134 0.750 1.045", "Si 2.240 1.156 2.388", "O 1.399 2.513 1.942", "Si 0.462 2.379 0.584", "O 1.525 1.976 -0.630", "O -0.457 1.030 0.810", "O 1.121 -0.032 2.525", "O -2.291 -1.146 -2.101", "O -2.525 0.958 -0.452", "O -1.298 -1.175 1.276", "O 0.163 -1.832 -2.205", "H 3.271 0.261 -1.515", "H 3.054 1.350 3.581", "H -0.302 3.584 0.286", "H -2.641 -0.946 -2.988", "H -3.289 0.817 0.134", "H -2.837 -1.880 -1.767", "H -2.484 0.175 -1.075", "H 0.250 -2.800 -2.114", "H -1.424 -2.120 1.451", "H -1.561 0.969 0.176", "H -0.843 -1.584 -2.180", "H 0.620 -1.392 -1.411"]}, "run_times": ["search by a learned potential (OrbMol-v2) plus a model of solvation (27 atoms): 693 s on 32 vCPUs (Intel Xeon).", "convergence of saddles, with the descents to their ends, by B3LYP-D4 in C-PCM water, in PySCF, 8 runs (27 atoms): 593 to 2,677 s each on 16 vCPUs (AMD EPYC, Intel Xeon).", "relaxation of the lowest candidates by B3LYP-D4 in C-PCM water, in PySCF, 6 runs (27 atoms): 532 to 958 s each on 16 vCPUs (AMD EPYC, Intel Xeon).", "vibrations by B3LYP-D4 in C-PCM water, in PySCF, 13 runs (27 atoms): 636 to 1,263 s each on 32 vCPUs (AMD EPYC, Intel Xeon).", "def2-TZVPD single points in PySCF, in four functionals in SMD water, and in ωB97M-V also in C-PCM and a vacuum, 13 runs (27 atoms): 732 to 987 s each on 8 vCPUs (AMD EPYC, Intel Xeon).", "search by a learned potential (OrbMol-v2) plus a model of solvation, 3 runs (13 to 17 atoms): 17 to 310 s each on 16 vCPUs (AMD EPYC, Intel Xeon).", "relaxation of the lowest candidates by B3LYP-D4 in C-PCM water, in PySCF, 2 runs (14 to 17 atoms): 42 to 243 s each on 8 vCPUs (AMD EPYC).", "vibrations by B3LYP-D4 in C-PCM water, in PySCF, 2 runs (14 to 17 atoms): 225 to 376 s each on 16 vCPUs (AMD EPYC).", "relaxation of the lowest candidates by B3LYP-D4 in C-PCM water, in PySCF, 2 runs (3 to 13 atoms): 17 to 107 s each on 4 vCPUs (AMD EPYC).", "vibrations by B3LYP-D4 in C-PCM water, in PySCF, 2 runs (3 to 13 atoms): 7 to 149 s each on 4 vCPUs (AMD EPYC, Intel Xeon).", "search by a learned potential (OrbMol-v2) plus a model of solvation (3 atoms): 10 s on 4 vCPUs (AMD EPYC).", "def2-TZVPD single points in PySCF, in four functionals in SMD water, and in ωB97M-V also in C-PCM and a vacuum, 4 runs (3 to 17 atoms): 18 to 561 s each on 4 vCPUs (AMD EPYC)."]}